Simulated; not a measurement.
{"material": "rock-salt SrO with 4 Be for Sr in 16 formula units, with its cations in a quasi-random order, stress-free", "wanted": "its permittivity, soft modes and gap, as a capacitor's dielectric", "series": ["rock-salt MO with 4 Be for M in 16 formula units, with its cations in a quasi-random order, stress-free: M changes", "rock-salt SrO with n times 1 Be for Sr, with its cations in a quasi-random order, stress-free: the share changes", "rock-salt SrO with 4 M for Sr in 16 formula units, with its cations in a quasi-random order, stress-free: M changes"], "method": "Plane-wave PAW DFT in VASP 6.6.1 (a patched build, r10 and r13), at 0 K and without spin, in a neutral periodic cell, Sr₁₂Be₄O₁₆. It has a cutoff of 600 eV, mostly the GW potentials, a correction for Pulay stress, and 16 k-points, moved a quarter of a step off Γ. Its cations' order is the one in that cell whose pair correlations are nearest to a random alloy's. The learned potential PET-MAD searched for distortions from 198 shaken starts, and PBEsol relaxed its lowest 2 minima and went on from the lowest. As each Be can leave its site in many ways, the stress-free cell at first had three searches, of which a later one replaced the first only if PBEsol put it 3 meV per formula unit lower. As the cell repeats, its added Be atoms form endless rows of sites under 4 Å apart. Each functional relaxed the atoms and the lattice itself, and went on downhill wherever a vibration at Γ was unstable, alone or with a strain, whose stiffness was taken from the learned potential. So only distortions with this cell's period were tried. PBEsol then relaxed the cell again from the lowest minimum of at least eight more searches, each four times as long as the first and from another seed. None ended in another form of this phase that was clearly lower. Lower forms may remain. Force constants are by central differences: along all 93 directions in PBEsol, and along the soft and polar ones (19 in r²SCAN+rVV10 and 22 in the LDA) in the others, with PBEsol's between the rest. Optical permittivities and Born charges are by perturbation theory, which VASP doesn't have for meta-GGAs. So each permittivity that is labelled r²SCAN+rVV10 has that functional's structure and forces, but PBEsol's optical part and Born charges on that structure. For fields of 1 MV/cm, the atoms are relaxed at fixed strain under the field's forces on their zero-field Born charges, with the symmetry that the field leaves. Gaps are on a finer mesh through Γ. A hybrid's is for the r²SCAN+rVV10 structure, as PBEsol's gap there plus the hybrid's change from it on a coarse mesh. The dielectric-dependent hybrid is PBE0 with its share of exact exchange set to 1 over PBEsol's mean optical permittivity there.", "definitions": "Permittivities are relative and at fixed strain, for one domain with classical ions at 0 K, and have no part from moving walls, hopping defects or carriers. a, b and c are the conventional axes of the ideal rock-salt structure, as this cell deforms them. Where it shears them, values along a, b and c are along the three perpendicular directions that lie nearest to them. A mean is a third of the trace. A numerical range is for every force constant being 0.1 eV/Å² stiffer or softer, and a permittivity is given as over a value where a direction that carries a dipole is too flat to resolve. The permittivity between two fields is the change in electric displacement over the change in field, each applied to the relaxed cell. An axis's soft mode is the lowest transverse vibration that gives at least a tenth of the ions' permittivity along it, or else the one that gives most. Where several give about a tenth, a slight change in the forces can change which that is. A negative frequency is an imaginary one. A polar distortion is one that allows a polarisation which the ions on their ideal sites wouldn't, and may be only a dopant's off-centring. Shifts are from the nearest ideal sites, less the anions' mean shift. Their polarisation has no part from the electrons, and includes that of the atoms that move around a dopant or vacancy, which isn't ferroelectricity. Space groups hold within 0.012 Å, and coordinations are Hoppe's effective ones. A cell's framework is the bonds of the cations on Sr's sites, up to 1.3 times each one's mean length. The cell counts as its phase while it keeps most of the ideal framework's bonds, gains few others, and keeps roughly its shape, so it may be tilted, distorted, or rebuilt around a dopant.", "known_errors": ["Against measurements, where the first method is judged by marks that were set beforehand. In these checks alone, a cell with any polar distortion counts as having a 1/ε of 0, since none of the measured crystals is ferroelectric.", "1/ε of rock-salt oxides at room temperature, in r²SCAN+rVV10, PBEsol and the LDA: 4 values are off by a mean 20%, 32% and 29%, or with signs −18%, −32% and −27% (mark 20%). That passes.", "1/ε between undoped oxides or their axes, in r²SCAN+rVV10, PBEsol and the LDA: 20 changes are off by 23%, 24% and 26% of their mean size (mark 50%); the sign is right in 20, 20 and 20 of 20 (mark 80%). That passes. Scored again afterwards, with each polar cell's own permittivity: 20 changes are off by 24%, 26% and 26% of their mean size; the sign is right in 20, 19 and 20 of 20.", "1/ε with doping or alloying, in rutile, perovskites and MgO, where Al in rutile has only a sign, in r²SCAN+rVV10, PBEsol and the LDA: 7 changes are off by 132%, 122% and 136% of their mean size (mark 50%); the sign is right in 8, 5 and 7 of 10 (mark 80%). That misses. Scored again afterwards, with each polar cell's own permittivity: 7 changes are off by 62%, 72% and 63% of their mean size; the sign is right in 8, 6 and 7 of 10.", "The permittivity in a field has no check against measurements for such oxides.", "Undoped oxides' soft modes at room temperature, in r²SCAN+rVV10, PBEsol and the LDA: 11 values are off by a mean 17%, 27% and 15%, or with signs −14%, −27% and −9% (mark 15%). That misses.", "Undoped oxides' lattice constants at room temperature, in r²SCAN+rVV10, PBEsol and the LDA: 12 values are off by a mean 0.2%, 0.3% and 1.2%, or with signs −0.2%, −0.3% and −1.2% (mark 0.5%). That passes.", "Undoped oxides' optical permittivity, which for the first method is PBEsol's on its structure, in r²SCAN+rVV10, PBEsol and the LDA: 7 values are off by a mean 15%, 16% and 15%, or with signs 15%, 16% and 15% (mark 10%). That misses.", "Undoped oxides' gaps, mostly optical ones, in HSE06, the dielectric-dependent hybrid, r²SCAN+rVV10, PBEsol and the LDA: 18 values are off by a mean 8%, 6%, 29%, 42% and 40%, or with signs −2.6%, 3.0%, −29%, −42% and −40% (mark 10%); 11 changes are off by 38%, 20%, 38%, 48% and 43% of their mean size (mark 50%); the sign is right in 10, 11, 10, 9 and 10 of 11 (mark 80%). That passes.", "A finer k-mesh moved a soft mode's force constant by up to 0.1 eV/Å² in rutile, anatase and SrTiO₃, which is about 3% of a permittivity of 100, and 30% of one of 1,000. Equivalent axes can differ by as much. Four cases were repeated whole on finer meshes, which moved their gaps by under 1%.", "In the first 63 repeats in Quantum ESPRESSO, with other potentials, PBEsol's 1/ε differed by a median 3%. Soft crystals differed more: KTaO₃'s permittivity was about 330 here and 2,500 there, and BaO's 109 and 75.", "A doped cell is one arrangement, and not an average over them. So the arrangement, and the cell's shape, can decide the sign of a change, and of a trend with the share.", "The learned potential slightly favours polar forms. Of the first 135 cells that were searched again from another seed, two ended lower, by 1 and 4 meV per formula unit. "], "doubts": ["Some of these results are doubtful; see the notes after them."], "static_permittivity_along_a_b_c": {"r²SCAN+rVV10": [12.5, 10.6, 12.3], "PBEsol": [13.9, 11.2, 13.4], "LDA": [12.9, 10.8, 12.6]}, "mean_static_permittivity": {"r²SCAN+rVV10": 11.8, "PBEsol": 12.8, "LDA": 12.1}, "optical_permittivity_along_a_b_c": {"PBEsol on the r²SCAN+rVV10 structure": [3.56, 3.49, 3.49], "PBEsol": [3.55, 3.49, 3.48], "LDA": [3.58, 3.52, 3.51]}, "along a (the most polarisable axis in PBEsol)": {"static_permittivity's_numerical_range": {"r²SCAN+rVV10": [12.3, 12.8], "PBEsol": [13.5, 14.2], "LDA": [12.6, 13.2]}, "permittivity_between_fields_of_±1_MV_per_cm": {"r²SCAN+rVV10": 12.5, "PBEsol": 13.8, "LDA": 12.9}, "polarisation_gained_in_each_field_uC_per_cm2": {"r²SCAN+rVV10": [1.02, 1.02], "PBEsol": [1.14, 1.13], "LDA": [1.05, 1.05]}, "energy_stored_in_each_field_J_per_cm3": {"r²SCAN+rVV10": [0.51, 0.51], "PBEsol": [0.57, 0.57], "LDA": [0.53, 0.53]}}, "soft_mode_along_a_b_c_per_cm": {"r²SCAN+rVV10": [205, 243, 175], "PBEsol": [236, 236, 169], "LDA": [210, 248, 177]}, "its_share_of_the_ions'_permittivity": {"r²SCAN+rVV10": [0.08, 0.11, 0.11], "PBEsol": [0.08, 0.09, 0.11], "LDA": [0.08, 0.11, 0.1]}, "the_cell's_lowest_and_highest_optical_vibration_per_cm": {"PBEsol": [55, 962]}, "gap_eV": {"r²SCAN+rVV10": 3.9, "PBEsol": 3.39, "LDA": 3.48, "HSE06": 4.96, "dielectric-dependent hybrid": 5.99}, "dielectric-dependent_hybrid's_share_of_exact_exchange": 0.285, "space_group": {"r²SCAN+rVV10": "P1, whose arrangement is itself polar", "PBEsol": "P1, whose arrangement is itself polar", "LDA": "P1, whose arrangement is itself polar"}, "a_b_c_A": {"r²SCAN+rVV10": [5.026, 4.978, 5.109], "PBEsol": [5.032, 4.962, 5.104], "LDA": [4.958, 4.915, 5.03]}, "angles_deg": {"r²SCAN+rVV10": [96.7, 87.0, 91.3], "PBEsol": [96.5, 87.0, 91.3], "LDA": [96.4, 87.2, 91.3]}, "volume_per_formula_unit_A3": {"r²SCAN+rVV10": 31.69, "PBEsol": 31.61, "LDA": 30.42}, "mean_polar_shift_of_Sr_along_a_b_c_A": {"r²SCAN+rVV10": [0.08, -0.029, -0.044], "PBEsol": [0.076, -0.027, -0.039], "LDA": [0.077, -0.027, -0.042]}, "polarisation_of_the_ions'_shifts_by_formal_charges_uC_per_cm2": {"r²SCAN+rVV10": 15.1, "PBEsol": 14.9, "LDA": 15.3}, "what_explains_them_in_r²SCAN+rVV10": {"by_element": {"Be": {"mean_bond_A": 1.577, "shortest_bond_A": 1.518, "coordination": 3.0, "largest_shift_A": 1.61, "mean_PBEsol_born_charge_along_a_b_c_e": [1.68, 1.65, 1.33]}, "Sr": {"mean_bond_A": 2.52, "shortest_bond_A": 2.358, "coordination": 5.4, "largest_shift_A": 0.56, "mean_PBEsol_born_charge_along_a_b_c_e": [2.41, 2.39, 2.38]}, "O": {"largest_shift_A": 0.89, "mean_PBEsol_born_charge_along_a_b_c_e": [-2.23, -2.21, -2.12]}}, "framework's_bonds": {"ideal": 96, "lost": 14, "new": 0}, "valence_edge": {"over_the_mean_potential_at_the_oxygen_cores_eV": 121.25, "elements'_shares": {"O": 0.91, "Sr": 0.08}}, "conduction_edge": {"over_the_mean_potential_at_the_oxygen_cores_eV": 125.15, "elements'_shares": {"Sr": 0.63, "O": 0.3, "Be": 0.07}}}, "changes": {"from": "rock-salt SrO, stress-free", "1000 over the mean static permittivity": {"r²SCAN+rVV10": 26.1, "PBEsol": 27.2, "LDA": 28.6, "methods_agree_on_the_sign": "yes"}, "the permittivity between fields of ±1 MV/cm along the most polarisable axis": {"r²SCAN+rVV10": -4.4, "PBEsol": -5.8, "LDA": -5.8, "methods_agree_on_the_sign": "yes"}, "the gap, in eV": {"r²SCAN+rVV10": 0.15, "PBEsol": 0.2, "LDA": 0.37, "HSE06": 0.15, "dielectric-dependent hybrid": 0.37, "methods_agree_on_the_sign": "yes"}}, "r²SCAN+rVV10_structure": {"cell_A": [[5.1, 4.623, 4.935], [4.842, 5.21, -5.262], [-5.206, 5.316, -5.521]], "fractional_positions": {"Be": "0.2789 0.0997 0.7760; 0.0381 0.9665 0.8587; 0.9878 0.7558 0.5957; 0.7491 0.4883 0.9167", "Sr": "0.0322 0.2069 0.3159; 0.1866 0.2710 0.9932; 0.9891 0.4914 0.5037; 0.5638 0.2522 0.7603; 0.2138 0.5241 0.2230; 0.2679 0.7347 0.4909; 0.5640 0.9519 0.5419; 0.7217 0.0322 0.2075; 0.7414 0.2485 0.4749; 0.4806 0.7677 0.2447; 0.4293 0.5603 0.9660; 0.7336 0.7701 0.9958", "O": "0.9908 0.9451 0.5022; 0.0724 0.1443 0.7582; 0.9526 0.4747 0.0257; 0.4634 0.0284 0.9675; 0.2809 0.9998 0.2930; 0.4888 0.4897 0.4716; 0.9871 0.7296 0.2670; 0.1855 0.5517 0.7265; 0.2862 0.1909 0.5954; 0.4696 0.2658 0.2270; 0.8157 0.0078 0.7789; 0.5560 0.6903 0.7700; 0.2259 0.7702 0.0130; 0.7324 0.5149 0.2441; 0.7311 0.3083 0.0027; 0.7840 0.7671 0.4924"}}, "notes_on_the_results": {"doubts": ["From some starts the learned potential relaxed the rock-salt cell into another structure, which it put about 31 meV per formula unit lower, so that cell is probably only metastable."]}, "run_times": ["a search with the learned potential PET-MAD, 5 runs (8 to 32 atoms): 34 to 210 s each on 16 vCPUs (AMD EPYC, Intel Xeon).", "a search with the learned potential PET-MAD, 17 runs (32 atoms): 127 to 363 s each on 32 vCPUs (AMD EPYC, Intel Xeon).", "PBEsol relaxation in VASP, 24 runs (32 atoms): 99 to 772 s each on 32 vCPUs (AMD EPYC, Intel Xeon).", "PBEsol forces on displaced atoms in VASP, 14 runs (32 atoms): 1,161 to 2,782 s each on 32 vCPUs (AMD EPYC, Intel Xeon).", "r²SCAN+rVV10 relaxation in VASP, 14 runs (32 atoms): 487 to 1,472 s each on 32 vCPUs (AMD EPYC, Intel Xeon).", "PBEsol permittivity and Born charges by perturbation theory in VASP, 2 runs (32 atoms): 1,201 to 1,825 s each on 32 vCPUs (AMD EPYC, Intel Xeon).", "r²SCAN+rVV10 forces on displaced atoms in VASP, 11 runs (32 atoms): 609 to 1,356 s each on 32 vCPUs (AMD EPYC, Intel Xeon).", "LDA relaxation in VASP, 7 runs (32 atoms): 143 to 1,232 s each on 32 vCPUs (AMD EPYC, Intel Xeon).", "LDA forces on displaced atoms in VASP, 6 runs (32 atoms): 302 to 1,632 s each on 32 vCPUs (AMD EPYC, Intel Xeon).", "r²SCAN+rVV10 relaxation under constant forces in VASP, 2 runs (32 atoms): 1,045 to 1,142 s each on 32 vCPUs (AMD EPYC, Intel Xeon).", "PBEsol relaxation under constant forces in VASP, 2 runs (32 atoms): 427 to 554 s each on 32 vCPUs (AMD EPYC, Intel Xeon).", "LDA permittivity and Born charges by perturbation theory in VASP (32 atoms): 1,683 s on 32 vCPUs (Intel Xeon).", "LDA relaxation under constant forces in VASP, 2 runs (32 atoms): 312 to 334 s each on 32 vCPUs (Intel Xeon).", "r²SCAN+rVV10 levels on a fine mesh in VASP (32 atoms): 767 s on 32 vCPUs (Intel Xeon).", "PBEsol levels on a fine mesh in VASP, 4 runs (32 atoms): 388 to 646 s each on 32 vCPUs (AMD EPYC).", "LDA levels on a fine mesh in VASP (32 atoms): 535 s on 32 vCPUs (AMD EPYC).", "HSE06 single point in VASP, 5 runs (8 to 32 atoms): 30 to 1,663 s each on 32 vCPUs (AMD EPYC, Intel Xeon).", "dielectric-dependent hybrid single point in VASP (32 atoms): 1,851 s on 32 vCPUs (Intel Xeon).", "a relaxation with the learned potential PET-MAD, 2 runs (32 atoms): 52 to 58 s each on 8 vCPUs (AMD EPYC, Intel Xeon).", "PBEsol relaxation in VASP, 4 runs (8 to 16 atoms): 9 to 211 s each on 16 vCPUs (AMD EPYC).", "PBEsol forces on displaced atoms in VASP (16 atoms): 356 s on 16 vCPUs (AMD EPYC).", "r²SCAN+rVV10 relaxation in VASP, 2 runs (8 to 16 atoms): 57 to 925 s each on 16 vCPUs (AMD EPYC, Intel Xeon).", "PBEsol permittivity and Born charges by perturbation theory in VASP (16 atoms): 752 s on 16 vCPUs (AMD EPYC).", "r²SCAN+rVV10 forces on displaced atoms in VASP (16 atoms): 888 s on 16 vCPUs (AMD EPYC).", "LDA relaxation in VASP, 2 runs (8 to 16 atoms): 5 to 299 s each on 16 vCPUs (AMD EPYC, Intel Xeon).", "LDA forces on displaced atoms in VASP (16 atoms): 158 s on 16 vCPUs (Intel Xeon).", "PBEsol levels on a fine mesh in VASP, 2 runs (8 to 16 atoms): 25 to 141 s each on 16 vCPUs (AMD EPYC, Intel Xeon)."]}